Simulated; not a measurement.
{"formula": "Cu2HgSiSe3S", "space_group": "Cm", "property": "surface energy and band edges", "of": {"face": "(1 1 -1)", "terminations": ["half a plane of Hg, with S at 0.77 Å beneath it as cut", "half a plane of Hg, with Se at 0.72 Å beneath it as cut"]}, "method": {"name": "r²SCAN on a slab, with HSE06 for the band edges that are marked so", "program": "dft", "known_error": "In our tests on ten faces, ionisation energies were on average 0.4 eV off in HSE06 and 0.8 in r²SCAN, and up to 1.1 and 1.7 too low (MgO), and seven faces' affinities 0.3 and 0.4 eV off on average, and up to 0.9 and 1.2; the surface energy is untested."}, "notes": ["The cut leaves half of one plane on each side, and a face that ends in a whole plane can have very different values.", "The cut breaks 4.3 Hg–Se (2.66 to 2.68 Å), 2.9 Cu–S (2.27 Å), 2.9 Cu–Se (2.43 Å) and 1.4 Hg–S (2.65 Å) bonds per nm², for the two new faces together.", "The slab's two sides differ, so its energy and stress are their means, and any pair of numbers is in the order of the terminations.", "The slab is bare and stoichiometric. A learned potential (PET-OMat) chose its cut and starting positions, from which r²SCAN relaxed it, with its middle held. A reconstruction may have been missed.", "The values leave out spin–orbit coupling.", "The remaining notes are on the crystal's structure and ground state.", "r²SCAN puts Cu's and Ag's filled d levels too high, so such a compound's gap is typically 0.6 to 1.1 eV too narrow, and can close."], "caution": "Some of these results are doubtful; see the notes after them.", "values": {"mean_surface_energy_J_per_m2": 0.39, "ionisation_energy_eV": [4.9, 4.84], "electron_affinity_eV": [4.53, 4.48], "ionisation_energy_hse06_eV": [5.41, 5.34], "electron_affinity_hse06_eV": [4.33, 4.27], "mean_tensile_surface_stress_averaged_over_directions_N_per_m": -0.4, "outer_atoms_move_out_from_slab_middle_A": [{"Hg": -1.04}, {"Hg": -1.0}]}, "structure": {"cell": {"a": 8.026, "b": 8.051, "c": 6.669, "beta": 126.51}, "sites": [["Cu", "4b", 0, 0.2351, 0], ["Hg", "2a", 0.501, 0, 0.4883], ["Si", "2a", 1.0006, 0, 0.4774], ["Se", "2a", 0.6435, 0, 0.2122], ["Se", "4b", 0.1289, 0.2204, 0.7511], ["S", "2a", 0.0912, 0, 0.2314]], "relaxed_in": "r²SCAN", "starting_structure": "a calculated one from the Open Quantum Materials Database", "slab": {"atoms": 64, "thickness_A": 20.0, "surface_cell": {"a": 6.7, "b": 10.49, "gamma": 100.6}}}, "ground_state": {"method": "r²SCAN", "program": "dft", "energy_above_hull_meV_per_atom": 11, "magnetic_order": "none"}, "notes_on_the_results": {"notes": ["Relaxing moves Hg atoms by up to 1.2 Å, so the values are of a face that has rearranged, and may no longer end as it was cut.", "Another cut of this face, which the learned potential puts about as low or lower, wasn't calculated to the end or failed a check."]}, "run_times": {"this_property": ["The learned potential PET-OMat, first guess at the structure, which DFT may not use (8 atoms): 11 s on 4 vCPUs (AMD EPYC).", "The learned potential PET-OMat, screening and relaxations of candidate slabs, 4 runs (at most 128 atoms): from 55 s (1 face) to 3.0 min (13 faces) on 16 vCPUs, summing to 5.9 min.", "r²SCAN single point, 23 runs: from 22 s (16 atoms, 105 k-points) to 6.1 min (64 atoms, 54 k-points, cell with vacuum) on 16 vCPUs (AMD EPYC), summing to 41 min.", "r²SCAN single point, 5 runs: from 21 s (8 atoms, 175 k-points) to 54 s (24 atoms, 9 k-points, cell with vacuum) on 4 vCPUs (AMD EPYC), summing to 2.8 min.", "r²SCAN relaxation in a fixed cell, 6 runs (cell with vacuum): from 40 s (24 atoms, 16 k-points, 5 steps) to 3.2 min (64 atoms, 12 k-points, 6 steps) on 16 vCPUs (AMD EPYC), summing to 12 min.", "r²SCAN single point with band energies, 3 runs (cell with vacuum): from 95 s (40 atoms, 25 k-points, bands at 20 k-points) to 3.5 min (64 atoms, 15 k-points, bands at 17 k-points) on 16 vCPUs (AMD EPYC), summing to 8.7 min.", "r²SCAN single point with band energies, 2 runs (8 atoms, bands at 1 k-point): 15 s (100 k-points) and 21 s (5×5×5 k-mesh) on 4 vCPUs (AMD EPYC).", "HSE06 single point with band energies (8 atoms, 100 k-points, bands at 3 k-points): 53 s on 16 vCPUs (AMD EPYC).", "HSE06 single point, 3 runs (cell with vacuum): from 8.7 min (24 atoms, 9 k-points) to 2.2 h (48 atoms, 6 k-points) on 16 vCPUs (AMD EPYC), summing to 4.2 h.", "Together these used 86 vCPU-hours.", "These runs were for 6 cuts of its faces together."]}}